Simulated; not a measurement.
{"formula": "Rb2NaBP2", "space_group": "C2/m", "property": "relaxed structure and formation energy", "method": {"name": "r²SCAN+rVV10", "program": "dft"}, "notes": ["A learned potential took the relaxation's first steps, and DFT finished it. No distortion of lower symmetry was looked for, except any that an order of spins or orbitals brings, so the crystal may be unstable against one.", "The hull is built from a list of measured and predicted phases of these elements, in the same method. Most of those were relaxed by a learned potential and then loosely by DFT, which in a few left the potential's cell as it was.", "A label such as Rb1 counts that element's sites, in the structure's order.", "Our list of phases has no other structure of this formula, so none was compared.", "The gap in r²SCAN+rVV10 is typically 20 to 30% too narrow, by our tests."], "structure": {"cell": {"a": 12.44, "b": 5.136, "c": 12.42, "beta": 119.77}, "sites": [["Rb", "4i", 0.0849, 0, 0.404], ["Rb", "4i", 0.3335, 0, 0.8242], ["Na", "4i", 0.3375, 0, 0.1289], ["B", "2a", 0, 0, 0], ["B", "2d", 0, 0.5, 0.5], ["P", "4i", 0.0826, 0, 0.9177], ["P", "4i", 0.3498, 0, 0.3679]], "relaxed_in": "r²SCAN+rVV10", "before_relaxation": {"source": "a calculated one from the Open Quantum Materials Database", "space_group": "C2/m", "cell": {"a": 12.739, "b": 5.18, "c": 12.585, "beta": 120.3}, "sites": [["Rb", "4i", 0.0843, 0, 0.4035], ["Rb", "4i", 0.3339, 0, 0.8234], ["Na", "4i", 0.3377, 0, 0.1288], ["B", "2a", 0, 0, 0], ["B", "2d", 0, 0.5, 0.5], ["P", "4i", 0.082, 0, 0.9199], ["P", "4i", 0.3507, 0, 0.3691]]}}, "values": {"formation_energy_eV_per_atom": -0.529, "energy_above_hull_meV_per_atom": 0, "cohesive_energy_eV_per_atom": 3.23, "band_gap_eV": 2.11, "gap_is_direct": false, "least_direct_gap_eV": 2.25, "density_g_per_cm3": 2.57, "volume_Å3_per_atom": 28.7, "magnetic_order": "none", "dimensions_of_bonding": 3, "is_polar": false, "nearest_neighbours_Å": {"B–P": 1.77, "Na–P": 2.9, "Rb–B": 3.22}, "neighbours": {"Rb1": "2 B at 3.22 Å, 6 P at 3.47 to 3.75 Å, 7 Rb at 3.89 to 4.56 Å and 2 Na at 4.16 Å", "Rb2": "2 B at 3.34 Å, 7 P (2 at 3.48, 2 at 3.74 and 3 at 3.83 Å), 4 Na (2 at 3.56, 1 at 3.76 and 1 at 3.84 Å) and 3 Rb (1 at 4.27 and 2 at 4.30 Å)", "Na": "4 P (1 at 2.90, 2 at 2.91 and 1 at 2.95 Å), 4 Rb (2 at 3.56, 1 at 3.76 and 1 at 3.84 Å) and 2 Na at 3.83 Å", "B1 and B2": "2 P at 1.77 Å (180° apart) and 4 Rb at 3.22 to 3.34 Å", "P1": "1 B at 1.77 Å, 3 Na (2 at 2.91 and 1 at 2.95 Å) and 6 Rb (1 at 3.47, 2 at 3.74 and 3 at 3.83 Å)", "P2": "1 B at 1.77 Å, 1 Na at 2.90 Å and 7 Rb at 3.48 to 3.75 Å"}, "lowest_mixture_of_other_formulas": [{"formula": "Rb3BP2", "space_group": "C2/c", "share_of_atoms": 0.667, "formation_energy_eV_per_atom": -0.542, "structure_is_from": "the Materials Project"}, {"formula": "Na3P", "space_group": "P6_3/mmc", "share_of_atoms": 0.222, "formation_energy_eV_per_atom": -0.464, "structure_is_from": "the Materials Project"}, {"formula": "BP", "space_group": "F-43m", "share_of_atoms": 0.111, "formation_energy_eV_per_atom": -0.495, "structure_is_from": "the Materials Project"}], "energy_above_that_mixture_meV_per_atom": -10}, "notes_on_the_results": {"notes": ["Through its 4 P, Na shares edges with 2 Na, and corners with 2 Na (Na–P–Na 124°). That count leaves out Rb and B.", "The formation energy is relative to bcc Rb, bcc Na, α-rhombohedral B and black P (measured enthalpies usually start from red P or else from white P, which lies higher).", "The relaxed crystal is itself among the listed phases, one from OQMD.", "No moments survive from a start with parallel spins.", "The band gap is indirect, from the zone-boundary point k = (1, 0, 0) to the zone-boundary point k = (0.5, 0.5, −0.5). The least direct gap lies at Γ. Here k is in the reciprocal axes of the conventional cell."], "on_the_method": {"known_error": "On compounds with a large volume per atom in our tests, it missed measured formation enthalpies by 0.06 eV per atom and volumes by 1.7% on average. Its competing phases and elements may have used any of our builds. Put on one zero, their energies agreed within 0.13 meV per atom in nine of ten, but about one magnetic run in fifty ended in another state."}}, "run_times": {"relaxation_and_ground_state": ["The learned potential PET-MAD, first guess at the structure, which DFT may not use (12 atoms): 11 s on 4 vCPUs (Intel Xeon).", "r²SCAN+rVV10 single point (12 atoms, 30 k-points, spin-polarised): 14 s on 4 vCPUs (AMD EPYC).", "r²SCAN+rVV10 single point (12 atoms, 128 k-points): 7 s on 16 vCPUs (AMD EPYC).", "r²SCAN+rVV10 relaxation (12 atoms, 30 k-points, 5 steps): 7 s on 16 vCPUs (AMD EPYC).", "r²SCAN+rVV10 single point with band energies, 2 runs (12 atoms, 30 k-points): 6 s (bands at 32 k-points) and 7 s (bands at 77 k-points) on 16 vCPUs (AMD EPYC).", "Together these used 8.9 vCPU-minutes."]}}